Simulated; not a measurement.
{"formula": "Cs4SiS4", "space_group": "P4_2/nmc", "property": "band gap", "method": {"name": "HSE06, without phonons or spin–orbit coupling, but for the values that name the coupling", "program": "dft", "known_error": "In our tests on 150 semiconductors to which it gave 1 to 4 eV, HSE06 missed the measured gap by 0.3 eV on average, and was up to about 1 eV too narrow in ionic ones."}, "notes": ["HSE06's band edges were sought on its k-mesh, at points where the ground state's bands lie at or near their edges, and where its own levels pointed to a narrower gap. So a place that symmetry doesn't fix is usually taken from those bands, and is only rough.", "Coordinates of k are in the reciprocal axes of the conventional cell."], "caution": "The crystal's structure or ground state is in some doubt; see the notes after the results.", "structure": {"origin_choice": 2, "cell": {"a": 9.431, "c": 7.062}, "sites": [["Cs", "8g", 0.25, 0.0331, 0.6011], ["Si", "2a", 0.75, 0.25, 0.75], ["S", "8g", 0.25, 0.5606, 0.0818]], "relaxed_in": "r²SCAN+rVV10", "starting_structure": "a calculated one from the Alexandria database"}, "values": {"band_gap_eV": 3.77, "gap_type": "indirect", "valence_top_at": "Γ", "conduction_bottom_at": "near k = (0, 0, 0.35)", "least_direct_gap_eV": 3.84, "least_direct_gap_at": "near k = (0, 0, 0.35)", "band_gap_with_spin_orbit_eV": 3.74}, "ground_state": {"method": "r²SCAN+rVV10", "program": "dft", "energy_above_hull_meV_per_atom": 16, "band_gap_eV": 3.07, "magnetic_order": "none"}, "notes_on_the_results": {"notes": ["The gap with spin–orbit coupling is HSE06's, less the 0.03 eV that the coupling takes from the gap in r²SCAN on this structure.", "The remaining notes are on the crystal's structure and ground state.", "The crystal lies 16 meV per atom above another structure of this formula, one built by analogy with a form of Cs₄SiSe₄, in space group P-43n."]}, "run_times": {"this_property": ["HSE06 single point with band energies (18 atoms, 8 k-points, bands at 5 k-points): 43 s on 16 vCPUs (Intel Xeon).", "r²SCAN single point, 2 runs (18 atoms): 14 s (16 k-points) and 15 s (72 k-points) on 4 vCPUs.", "r²SCAN single point with band energies, 2 runs (18 atoms, 16 k-points): 10 s (bands at 37 k-points) and 11 s (bands at 20 k-points) on 16 vCPUs (AMD EPYC).", "r²SCAN+SOC single point with band energies (18 atoms, 16 k-points, with a search for the band edges over many further k-points): 13 s on 16 vCPUs (AMD EPYC).", "Together these used 22 vCPU-minutes.", "Of these, the runs added for a study of the band edges with spin–orbit coupling (methods run: r²SCAN, r²SCAN+SOC) used 11 vCPU-minutes.", "A calculation may also rest on runs that weren't added for it."]}}